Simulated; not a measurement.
{"title": "A matched pair for the selective deposition of Mo: MoO₂Cl₂, with aniline as the inhibitor, on hydroxylated Si and on HfO₂", "precursor": "MoO₂Cl₂ [dichlorodioxomolybdenum]", "inhibitor": "aniline", "co-reactant": "H₂ [hydrogen]", "series": ["Selective deposition: MoO₂Cl₂ [dichlorodioxomolybdenum], after aniline, on two surfaces. The first is each member in turn, and the second is amorphous HfO₂ with 6.7 OH per nm²"], "method": "Plane-wave PAW DFT, on periodic slabs. Learned potentials quenched any glass and proposed the poses and paths, and r²SCAN+rVV10 refined the lowest, so it gives the structures, bond lengths and charges. The other functionals' energies are single points on those structures, with hybrids only where the slab has a gap. A lower pose or path may exist, and only a few sorts of first reaction were searched. On a layer those were up to three sorts at what is left of the surface, and one attack on the inhibitor.", "known_errors": "Such calculations failed our test of whether they predict a measured selectivity. A kinetic rule, which we fixed beforehand, turned their energies into a call of growth on one surface, on the other, or with no selectivity. It was right for 22 of 50 published cases (44%), where always saying “no selectivity” is right for 25. Of the 25 selective cases it got 6 and had 3 backwards, and it called 9 of the other 25 selective. Where all the functionals agreed it was right for 19 of 38. On 24 further cases it got 11, as does that same guess. This tests the slabs, the energies and that rule together, and says nothing of any one energy's accuracy. The simpler comparisons of rates that are given here weren't tested themselves, and neither they nor the methods' agreement should be read as a forecast of whether or where a film grows. Each surface is one small, ideal patch, which is taken to stay as it is. A rate is that of the most reactive site that was found, however scarce, so a face with few such sites can seem as reactive as one with many. Steps, grain boundaries, dirt, later reactions, the precursor's decomposition in the gas and the growth of nuclei are left out, so a ratio of first steps' rates isn't a film's selectivity. This method's transition states missed our check against measurements: r²SCAN+rVV10 put 18 of 19, mostly of small molecules on silicon and metals, lower against the gas than experiments do, and was off by 0.38 eV on average (76% of their mean size, or 3.7 decades in a rate at 250 °C), and rev-vdW-DF2 by 0.30 eV (59%). A second check judged r²SCAN+rVV10's mean errors by pass marks that we fixed beforehand. Its measurements are mostly of small molecules, and its desorptions mostly of weakly bound ones, near 200 K. The 55 free-energy barriers to desorption from metals were 22% off, mostly too high, which passes, but is no better than guessing one value for all (rev-vdW-DF2 was 30% off, mostly too low, and misses). Without Au and Ag r²SCAN+rVV10's error is 32%, which would miss. The 31 on bare oxides and graphite were 18% off, which passes (rev-vdW-DF2 was 29% off, and misses). The 20 prefactors of desorption were 1.5 decades off, mostly too high, which only just passes, but is no better than guessing one value for all. The 16 free-energy barriers to a first reaction on metals were 26% off, mostly too low, which misses (rev-vdW-DF2 was 26% off, mostly too low, and misses). The 14 free-energy barriers to a layer's decomposition on metals were 51% off, mostly too high, which misses, and is no better than guessing one value for all (rev-vdW-DF2 was 50% off, and misses). The worst was four times too high, in a perfect layer that left its fragments no free site, and 3 more layers gave no value. The 10 chances that a precursor reacts at a collision were 4.2 decades off, too high in 8, which misses, and is no better than guessing one value for all (rev-vdW-DF2 was 4.0 decades off, too high in 8, and misses). About half of those references are our estimates from the dose that saturates a face, whereas the calculation is for its best site. The 12 chances that H₂ or CH₄ reacts at a collision with a metal were 1.6 decades off, too high in 12, which passes (rev-vdW-DF2 was 1.0 decades off, too high in 10, and passes). The 43 full layers' densities were 27% off, which misses. On metals the outcome was right for 42 of 43 molecules that react on heating, and 18 of 27 that leave whole, which misses. Another 5 of its slowest cases hadn't ended. No rate was checked for a precursor of Mo, Ru or Hf, on a native oxide, or for any precursor on a layer.", "definitions": "Energies are electronic ones, in eV, with no zero-point term. A binding energy, a top and a reaction energy count from the surface and the molecule apart, and are negative where they lie lower. A reaction's top is its highest saddle, or what stands in for one, and its products may lie higher still. Its barrier is that top above the whole molecule's bound state, as it's given. No barrier was searched between that state and the gas or a path's start, so the desorption barrier is taken as the binding's size. A reaction's values are those of the site where its path was followed, and its product may lie lower at another. A table of the fastest reaction's rates takes each method's own fastest at each temperature. But on a layer each reaction's way in from the gas was followed too, and gives the top where it's the harder step. A layer's loss counts from the intact layer, with any co-reactant apart. It's that of one of the better-held molecules, so a weaker one may go sooner, and the last ones later. A method that has no value for it is given r²SCAN+rVV10's in the fates. Those and the uptakes are a freshly dosed layer's, before any co-reactant. A star marks what is bound to the surface, and ·H a molecule or ligand that has taken up a hydrogen.", "rates": {"about": "Rates are by transition-state theory, from each named method's energies on r²SCAN+rVV10's structures, with a value for each temperature. The spread is the range of the methods' logarithms. rev-vdW-DF2 and optB88-vdW are close kin, so their agreement shows little. Gases are ideal, with their translation, rigid rotation, symmetry number and spin. Calculated vibrations are r²SCAN+rVV10's harmonic ones, of the whole molecule and of the surface's light atoms that it engages. A small imaginary one counts as real, and any under 50 cm⁻¹ is raised to that. Vibrations from the clean face are r²SCAN+rVV10's harmonic ones for the same sort of state without the inhibitor, so they leave out any entropy that crowding takes. Estimated vibrations come from a rule of ours, which turns a gas's rigid motions into soft vibrations and is fitted to calculated ones, so their prefactors are only typical ones. On 919 calculated states, most of them outside that fit, it misses the free energy's thermal part by 12% on average (about 13-fold in a rate at 280 °C), and by far more with bulky ligands, so it's shifted to match a like calculated state where there is one. Every site is taken to cover 0.2 nm², to match the calculated one, to ignore its neighbours and to trap each molecule that strikes it while it's empty. Desorption follows from that by detailed balance. “At once” marks a constant over kT/h, about 10¹³ s⁻¹, where this theory fails and no spread is given. A reaction's rate is how fast an unreacted site is converted for good, if that were its only reaction. A product can fall back until its by-product leaves, or until a further step uses it up, which is assumed to take a second. Only the time that a site spends unreacted is counted, so a rate can exceed that step's. A layer's group that leaves as a molecule counts as lost only once it's in the gas. The rate includes the wait for a molecule, so it can't exceed the collisions, and methods that all reach that limit may still differ on the barrier. Tunnelling, other conformers and a weakly bound molecule's free gliding are left out, so the spread isn't the whole error. These are single steps on an ideal face, and not rates of growth.", "celsius": [250, 400, 550], "pressures_Pa": {"precursor": 10, "inhibitor": 100, "co-reactant": 100}}, "surfaces": {"hydroxylated Si": {"is": "Si(100)-(2×1), with one OH and one H on each dimer, and every OH on the same side of the row", "slab's_band_edges_from_the_vacuum_eV": {"r²SCAN+rVV10": {"highest_filled": -4.92, "lowest_empty": -3.38}, "HSE06-D3(BJ)": {"highest_filled": -5.22, "lowest_empty": -3.23}}}, "HfO₂": {"is": "amorphous HfO₂ with 6.7 OH per nm²", "note": "This is one patch of 1.2 nm² of one glass, whose sites differ from each other and from other patches'.", "slab's_band_edges_from_the_vacuum_eV": {"r²SCAN+rVV10": {"highest_filled": -5.69, "lowest_empty": -1.4}, "HSE06-D3(BJ)": {"highest_filled": -6.39, "lowest_empty": -1.07}}}}, "precursor_on_the_clean_surfaces": {"hydroxylated Si": {"cell": "1.18 nm², 84 atoms before the gas, 2×2 k-points and 540 eV", "whole_molecule": {"held_by": "1 bond between its Mo and the face's O, 1 hydrogen bond between its O and the face's H and 1 hydrogen bond between its Cl and the face's H", "shortest_distances_Å": {"its Mo to the face's O": 2.26, "its O to the face's H": 1.91, "its Cl to the face's H": 2.51}, "its_most_stretched_bond": "Mo–Cl, by 3%", "binding_energy_eV": {"r²SCAN+rVV10": -0.95, "rev-vdW-DF2": -0.83, "optB88-vdW": -0.98, "HSE06-D3(BJ)": -1.05, "spread": "0.22 eV (23%)"}, "vibrations": "calculated", "desorption": {"log10_prefactor_per_second_at_400_C": 17.8, "log10_rate_constant_per_second": {"r²SCAN+rVV10": [10.0, 11.8, 12.8], "rev-vdW-DF2": [11.1, 12.7, "at once"], "optB88-vdW": [9.7, 11.5, 12.7], "HSE06-D3(BJ)": [9.0, 11.0, 12.2], "spread": [2.1, 1.7, null]}}}, "fastest_reaction_by_r²SCAN+rVV10_at_400_C": {"equation": "O–H* + MoO₂Cl₂ → O–MoO₂Cl* + HCl", "sort": "exchange of its Cl with the face's O–H", "lengths_at_its_top_Å": {"O–H, parting": 1.38, "H–Cl, forming": 1.42, "Mo–O, forming": 2.01}, "barrier_eV": {"r²SCAN+rVV10": 0.7, "rev-vdW-DF2": 0.69, "optB88-vdW": 0.72, "HSE06-D3(BJ)": 0.76, "spread": "0.07 eV (10%)"}, "reaction_energy_with_the_by_product_in_the_gas_eV": {"r²SCAN+rVV10": -0.21, "rev-vdW-DF2": -0.16, "optB88-vdW": -0.27, "HSE06-D3(BJ)": -0.34, "spread": "0.18 eV (86%)"}, "desorption_barrier_of_the_by_product_eV": {"r²SCAN+rVV10": 0.15, "rev-vdW-DF2": 0.09, "optB88-vdW": 0.14, "HSE06-D3(BJ)": 0.11, "spread": "0.06 eV (40%)"}, "vibrations": "calculated", "log10_prefactor_per_second_at_400_C": 12.9}, "log10_rate_of_the_fastest_reaction_per_site_per_second": {"r²SCAN+rVV10": [1.6, 1.0, 0.7], "rev-vdW-DF2": [0.5, 0.2, 0.0], "optB88-vdW": [1.7, 1.1, 0.8], "HSE06-D3(BJ)": [2.0, 1.0]}, "other_reactions": [{"equation": "Si–H* + MoO₂Cl₂ → Si–(MoO₂Cl₂·H)*", "r²SCAN+rVV10": {"reaction_energy_eV": -0.83}, "notes_on_the_results": {"doubts": ["At 400 °C its product mostly falls back."]}}, {"equation": "O–H* + MoO₂Cl₂ → O–MoOCl₂(OH)*", "doubts": ["Some of these results are doubtful; see the notes after them."], "r²SCAN+rVV10": {"reaction_energy_eV": -0.91}, "notes_on_the_results": {"doubts": ["At 400 °C its product mostly falls back.", "Its saddle is DFT's version of a proposed path's top, and wasn't joined to the reactants and the product, so a higher one may lie on the way."]}}, {"equation": "MoO₂Cl₂ → MoOCl₂(H)* + O*, with what it took from the face in brackets", "r²SCAN+rVV10": {"reaction_energy_eV": -2.15}, "notes_on_the_results": {"doubts": ["Bonds other than its own changed too, and the energies include that."]}}]}, "HfO₂": {"cell": "1.19 nm², 105 atoms before the gas, 1×1 k-points and 540 eV", "doubts": ["Some of these results are doubtful; see the notes after them."], "whole_molecule": {"held_by": "2 bonds between its Mo and the face's O, 1 bond between its O and the face's Hf, 1 hydrogen bond between its Cl and the face's H and 1 hydrogen bond between its O and the face's H", "shortest_distances_Å": {"its Mo to the face's O": 2.07, "its O to the face's Hf": 2.21, "its Cl to the face's H": 2.14}, "its_most_stretched_bond": "Mo–Cl, by 9%", "bader_charge_of_the_bound_molecule_e": -0.22, "binding_energy_eV": {"r²SCAN+rVV10": -1.92, "rev-vdW-DF2": -1.5, "optB88-vdW": -1.7, "HSE06-D3(BJ)": -1.88, "ωB97M-V": -1.86, "spread": "0.42 eV (22%)"}, "vibrations": "calculated", "desorption": {"log10_prefactor_per_second_at_400_C": 18.1, "log10_rate_constant_per_second": {"r²SCAN+rVV10": [0.8, 4.7, 7.1], "rev-vdW-DF2": [4.8, 7.8, 9.7], "optB88-vdW": [3.0, 6.4, 8.5], "HSE06-D3(BJ)": [5.0, 7.4], "ωB97M-V": [1.4, 5.1, 7.5]}}}, "fastest_reaction_by_r²SCAN+rVV10_at_400_C": {"equation": "O–H* + MoO₂Cl₂ → O–MoO₂Cl* + HCl", "doubts": ["Some of these results are doubtful; see the notes after them."], "sort": "exchange of its Cl with the face's O–H", "lengths_at_its_top_Å": {"O–H, parting": 1.37, "H–Cl, forming": 1.44, "Mo–O, forming": 1.89}, "barrier_eV": {"r²SCAN+rVV10": 0.59, "rev-vdW-DF2": 0.48, "optB88-vdW": 0.54, "HSE06-D3(BJ)": 0.46, "ωB97M-V": 0.71, "spread": "0.25 eV (42%)"}, "reaction_energy_with_the_by_product_in_the_gas_eV": {"r²SCAN+rVV10": -1.02, "rev-vdW-DF2": -0.77, "optB88-vdW": -0.89, "HSE06-D3(BJ)": -1.1, "ωB97M-V": -1.01, "spread": "0.33 eV (32%)"}, "the_same_with_the_product_settled_to_a_lower_form_which_the_rates_do_not_use_eV": {"r²SCAN+rVV10": -1.22, "rev-vdW-DF2": -0.93, "optB88-vdW": -1.05, "HSE06-D3(BJ)": -1.31, "ωB97M-V": -1.21, "spread": "0.38 eV (31%)"}, "desorption_barrier_of_the_by_product_eV": {"r²SCAN+rVV10": 0.36, "rev-vdW-DF2": 0.33, "optB88-vdW": 0.36, "HSE06-D3(BJ)": 0.38, "ωB97M-V": 0.28, "spread": "0.10 eV (28%)"}, "vibrations": "calculated", "log10_prefactor_per_second_at_400_C": 12.4, "notes_on_the_results": {"doubts": ["An approximate top stands in for its transition state, so its rate is rough.", "Its top is a saddle that a separate search of ours found, and wasn't converged again here."]}}, "log10_rate_of_the_fastest_reaction_per_site_per_second": {"r²SCAN+rVV10": [4.2, 4.2, 4.1], "rev-vdW-DF2": [4.2, 4.2, 4.0], "optB88-vdW": [4.2, 4.2, 4.1], "HSE06-D3(BJ)": [4.2, 4.2, 4.1], "ωB97M-V": [4.2, 4.2, 4.1], "spread": [0.0, 0.0, 0.1]}, "other_reactions": [{"equation": "MoO₂Cl₂ → MoO₂Cl* + Cl*", "doubts": ["Some of these results are doubtful; see the notes after them."], "r²SCAN+rVV10": {"reaction_energy_eV": -1.87}, "notes_on_the_results": {"doubts": ["At 400 °C its product mostly falls back.", "One of its bonds parts where no saddle was located, so its saddle is that of another stage.", "Its saddle is very loose, or another motion's."]}}, {"equation": "O–H* + MoO₂Cl₂ → O–MoOCl₂(OH)*", "doubts": ["Some of these results are doubtful; see the notes after them."], "r²SCAN+rVV10": {"reaction_energy_eV": -1.96}, "notes_on_the_results": {"doubts": ["At 400 °C its product mostly falls back.", "Its reaction energy is that of a lower form of the product, to which no way was calculated."]}}], "notes_on_the_results": {"doubts": ["D3's coefficients for Mo switch near these structures, by a step of about 0.09 eV for each such atom, so HSE06-D3(BJ)'s values are less sure."]}}}, "inhibitor_on_the_clean_surfaces": {"hydroxylated Si": {"cell": "1.18 nm², 84 atoms before the gas, 2×2 k-points and 540 eV", "whole_molecule": {"held_by": "1 hydrogen bond between its N and the face's H and 1 hydrogen bond between its H and the face's O", "shortest_distances_Å": {"its N to the face's H": 1.73, "its H to the face's O": 1.99}, "binding_energy_eV": {"r²SCAN+rVV10": -0.77, "rev-vdW-DF2": -0.76, "optB88-vdW": -0.87, "HSE06-D3(BJ)": -0.84, "ωB97M-V": -0.78, "spread": "0.11 eV (14%)"}, "vibrations": "calculated", "desorption": {"log10_prefactor_per_second_at_400_C": 17.6, "log10_rate_constant_per_second": {"r²SCAN+rVV10": [11.4, 12.8, "at once"], "rev-vdW-DF2": [11.5, 12.8, "at once"], "optB88-vdW": [10.4, 12.0, 13.0], "HSE06-D3(BJ)": [10.7, 12.3, "at once"], "ωB97M-V": [11.3, 12.7, "at once"], "spread": [1.1, 0.8, null]}}}, "fastest_reaction_by_r²SCAN+rVV10_at_400_C": {"equation": "aniline → NHPh* + H*, by N–H scission, opening one of the face's Si–Si bonds", "doubts": ["Some of these results are doubtful; see the notes after them."], "sort": "scission of its N–H bond", "lengths_at_its_top_Å": {"N–H, parting": 1.03, "Si–Si, parting": 3.34, "H–Si, forming": 2.39, "N–Si, forming": 1.96}, "barrier_eV": {"r²SCAN+rVV10": 1.27, "rev-vdW-DF2": 1.27, "optB88-vdW": 1.27, "HSE06-D3(BJ)": 1.23, "ωB97M-V": 1.17, "spread": "0.10 eV (8%)"}, "top_eV": {"r²SCAN+rVV10": 0.51, "rev-vdW-DF2": 0.51, "optB88-vdW": 0.4, "HSE06-D3(BJ)": 0.4, "ωB97M-V": 0.4, "spread": "0.11 eV (22%)"}, "reaction_energy_eV": {"r²SCAN+rVV10": -0.87, "rev-vdW-DF2": -0.73, "optB88-vdW": -0.94, "HSE06-D3(BJ)": -0.82, "ωB97M-V": -1.01, "spread": "0.28 eV (32%)"}, "vibrations": "calculated", "log10_prefactor_per_second_at_400_C": 12.9, "notes_on_the_results": {"doubts": ["By r²SCAN+rVV10 at 400 °C its product mostly falls back, so its rate rests on the assumed further step, and would be higher if that is quicker.", "One of its bonds parts where no saddle was located, so its saddle is that of another stage.", "Its reaction energy is that of a lower form of the product, to which no way was calculated."]}}, "log10_rate_of_the_fastest_reaction_per_site_per_second": {"r²SCAN+rVV10": [-5.4, -6.2, -5.6], "rev-vdW-DF2": [-5.8, -6.3, -5.2], "optB88-vdW": [-4.4, -5.6, -4.6], "HSE06-D3(BJ)": [-4.9, -6.5, -5.5], "ωB97M-V": [-4.3, -5.1, -5.3], "spread": [1.5, 1.4, 1.0]}, "other_reactions": [{"equation": "OH* + aniline → NHPh* + H₂O", "r²SCAN+rVV10": {"reaction_energy_with_the_by_product_in_the_gas_eV": 0.31}}, {"equation": "Si–H* + aniline → Si–NHPh* + H₂", "r²SCAN+rVV10": {"top_eV": 1.09, "reaction_energy_with_the_by_product_in_the_gas_eV": -0.31, "the_same_with_the_product_settled_to_a_lower_form_which_the_rates_do_not_use_eV": -0.5}}]}, "HfO₂": {"cell": "1.19 nm², 105 atoms before the gas, 1×1 k-points and 540 eV", "whole_molecule": {"held_by": "1 bond between its N and the face's Hf and 1 hydrogen bond between its H and the face's O", "shortest_distances_Å": {"its N to the face's Hf": 2.45, "its H to the face's O": 1.93}, "bader_charge_of_the_bound_molecule_e": 0.05, "binding_energy_eV": {"r²SCAN+rVV10": -1.4, "rev-vdW-DF2": -1.18, "optB88-vdW": -1.42, "HSE06-D3(BJ)": -1.54, "ωB97M-V": -1.5, "spread": "0.36 eV (26%)"}, "vibrations": "calculated", "desorption": {"log10_prefactor_per_second_at_400_C": 18.1, "log10_rate_constant_per_second": {"r²SCAN+rVV10": [6.0, 8.7, 10.4], "rev-vdW-DF2": [8.1, 10.3, 11.7], "optB88-vdW": [5.8, 8.6, 10.3], "HSE06-D3(BJ)": [4.7, 7.7, 9.6], "ωB97M-V": [5.1, 8.0, 9.8], "spread": [3.4, 2.6, 2.1]}}}, "fastest_reaction_by_r²SCAN+rVV10_at_400_C": {"equation": "OH* + aniline → NHPh* + H₂O", "sort": "condensation of its N–H with the face's O–H group", "lengths_at_its_top_Å": {"N–H, parting": 1.44, "H–O, forming": 1.11, "Hf–N, forming": 2.28}, "barrier_eV": {"r²SCAN+rVV10": 1.07, "rev-vdW-DF2": 1.0, "optB88-vdW": 1.08, "HSE06-D3(BJ)": 1.08, "ωB97M-V": 1.2, "spread": "0.20 eV (19%)"}, "top_eV": {"r²SCAN+rVV10": -0.33, "rev-vdW-DF2": -0.18, "optB88-vdW": -0.34, "HSE06-D3(BJ)": -0.45, "ωB97M-V": -0.29, "spread": "0.27 eV (82%)"}, "reaction_energy_with_the_by_product_in_the_gas_eV": {"r²SCAN+rVV10": 0.28, "rev-vdW-DF2": 0.39, "optB88-vdW": 0.29, "HSE06-D3(BJ)": 0.1, "ωB97M-V": 0.25, "spread": "0.29 eV (104%)"}, "desorption_barrier_of_the_by_product_eV": {"r²SCAN+rVV10": 0.63, "rev-vdW-DF2": 0.58, "optB88-vdW": 0.65, "HSE06-D3(BJ)": 0.58, "ωB97M-V": 0.6, "spread": "0.07 eV (11%)"}, "vibrations": "calculated", "log10_prefactor_per_second_at_400_C": 13.3}, "log10_rate_of_the_fastest_reaction_per_site_per_second": {"r²SCAN+rVV10": [2.0], "rev-vdW-DF2": [0.3, 1.0, 1.2], "optB88-vdW": [1.1, 1.8, 2.0], "HSE06-D3(BJ)": [2.4, 3.2, 2.9], "ωB97M-V": [1.2, 2.0]}, "other_reactions": [{"equation": "aniline → aniline*, which only swaps a proton with the face", "doubts": ["Some of these results are doubtful; see the notes after them."], "r²SCAN+rVV10": {"reaction_energy_eV": -1.37}, "notes_on_the_results": {"doubts": ["At 400 °C its product mostly falls back.", "Its saddle is very loose, or another motion's.", "Bonds other than its own changed too, and the energies include that.", "Its product is the whole molecule again, so its energy is no scission's, and its rate is only that of the swap."]}}]}}, "inhibitor_layers": {"hydroxylated Si": {"form": "a layer of C₆H₆N and H from aniline, held by N–Si bonds, in which each molecule has opened one of the face's own bonds (aniline → C₆H₆N* + H*)", "molecules_in_the_cell": 3, "molecules_per_nm2": 2.5, "height_Å": 4.4, "bonds_to_the_face": {"N–Si": {"for_each_molecule": 1.0, "mean_Å": 1.74}}, "share_of_the_face_hidden_from_above": 0.67, "widest_opening_from_above_Å": 4.0, "widest_opening_with_one_missing_Å": 6.2, "face's_protons_left_in_the_cell": {"O–H": 4}, "energy_of_adding_the_first_eV": {"r²SCAN+rVV10": -0.87, "rev-vdW-DF2": -0.73, "optB88-vdW": -0.94, "HSE06-D3(BJ)": -0.83, "ωB97M-V": -1.0, "spread": "0.27 eV (31%)"}, "notes_on_the_results": {"doubts": ["By r²SCAN+rVV10 this form wouldn't be taken up in 100 s at 100 Pa and then stay for a second, between 100 and 300 °C, so the layer may not form."]}}, "HfO₂": {"form": "a layer of C₆H₆N from aniline, held by N–Hf bonds, in place of some of the face's OH (aniline + OH* → C₆H₆N* + H₂O)", "molecules_in_the_cell": 5, "molecules_per_nm2": 4.2, "height_Å": 4.2, "bonds_to_the_face": {"N–Hf": {"for_each_molecule": 1.6, "mean_Å": 2.26}}, "share_of_the_face_hidden_from_above": 0.95, "widest_opening_from_above_Å": 1.2, "widest_opening_with_one_missing_Å": 2.3, "face's_protons_left_in_the_cell": {"O–H": 3}, "energy_of_adding_the_first_eV": {"r²SCAN+rVV10": 0.23, "rev-vdW-DF2": 0.34, "optB88-vdW": 0.24, "HSE06-D3(BJ)": 0.04, "ωB97M-V": 0.19, "spread": "0.30 eV (130%)"}, "loss_by_heat": {"equation": "C₆H₆N* + H* → aniline", "doubts": ["Some of these results are doubtful; see the notes after them."], "top_eV": {"r²SCAN+rVV10": 0.67, "rev-vdW-DF2": 0.63, "optB88-vdW": 0.62, "HSE06-D3(BJ)": 0.66, "ωB97M-V": 0.67, "spread": "0.05 eV (7%)"}, "reaction_energy_with_the_by_product_in_the_gas_eV": {"r²SCAN+rVV10": 1.11, "rev-vdW-DF2": 0.84, "optB88-vdW": 1.06, "HSE06-D3(BJ)": 1.26, "ωB97M-V": 1.13, "spread": "0.42 eV (38%)"}, "vibrations": "calculated and estimated", "log10_rate_per_molecule_per_second": {"r²SCAN+rVV10": [4.8, 7.6, 9.0], "rev-vdW-DF2": [6.7, 8.4, 9.4], "optB88-vdW": [4.2, 7.2, 9.0], "HSE06-D3(BJ)": [3.6, 6.8, 8.6], "ωB97M-V": [3.7, 6.9, 8.7], "spread": [3.1, 1.6, 0.8]}, "notes_on_the_results": {"doubts": ["A stretch of its way has no located saddle, and a higher one may lie there.", "Its top has no imaginary vibration among the atoms that were moved, so it's very flat, or needs more of the face to move.", "The layer is crowded, in that its weakest molecule gains 0.5 eV less than a lone one in r²SCAN+rVV10. Any one molecule's loss can relieve that, so a fast loss may only thin the layer."]}}, "loss_by_H₂": {"equation": "C₆H₆N* + H₂ → aniline + H*", "doubts": ["Some of these results are doubtful; see the notes after them."], "top_eV": {"r²SCAN+rVV10": 0.98, "rev-vdW-DF2": 1.0, "optB88-vdW": 1.02, "HSE06-D3(BJ)": 0.96, "ωB97M-V": 1.02, "spread": "0.06 eV (6%)"}, "reaction_energy_with_the_by_product_in_the_gas_eV": {"r²SCAN+rVV10": 1.56, "rev-vdW-DF2": 1.39, "optB88-vdW": 1.67, "HSE06-D3(BJ)": 1.59, "ωB97M-V": 1.56, "spread": "0.28 eV (18%)"}, "vibrations": "calculated", "log10_rate_per_molecule_per_second": {"r²SCAN+rVV10": [-6.9, -4.4, -3.0], "rev-vdW-DF2": [-6.7, -4.5, -3.0], "optB88-vdW": [-7.7, -4.7, -3.2], "HSE06-D3(BJ)": [-6.9, -4.2, -2.8], "ωB97M-V": [-7.1, -4.7, -3.2], "spread": [1.0, 0.5, 0.4]}, "notes_on_the_results": {"doubts": ["A path with a saddle 0.15 eV lower was passed over, for its poorer product or its other stages.", "The layer is crowded, in that its weakest molecule gains 0.5 eV less than a lone one in r²SCAN+rVV10. Any one molecule's loss can relieve that, so a fast loss may only thin the layer."]}}, "notes_on_the_results": {"doubts": ["At 200 °C, with the inhibitor at 100 Pa and what it gives off at 0.1 Pa, this layer's free energy is about 1.2 eV a cell above that of the clean face, by r²SCAN+rVV10 and a lone molecule's thermal terms. So it would fill only with more of the inhibitor, or less of that gas."]}}}, "precursor_on_a_full_layer": {"hydroxylated Si": "It wasn't calculated, since this layer isn't shown to stay at any of these temperatures, by any of the methods.", "HfO₂": {"note": "These take the layer as given, though r²SCAN+rVV10 doesn't show it to stay at 250 or 400 or 550 °C.", "cell": "1.19 nm², with 160 atoms in the slab and its layer, 1×1 k-points and a cutoff of 540 eV", "doubts": ["Some of these results are doubtful; see the notes after them."], "not_searched": ["The clean face's reaction O–H* + MoO₂Cl₂ → O–MoOCl₂(OH)* wasn't searched here."], "whole_molecule": {"held_by": "hydrogen bonding of its O to an inhibitor's H", "shortest_distances_Å": {"its O to an inhibitor's H": 2.2}, "height_of_its_Mo_above_the_undisturbed_layer's_highest_heavy_atom_Å": -0.7, "bader_charge_of_the_bound_molecule_e": -0.09, "binding_energy_eV": {"r²SCAN+rVV10": -0.51, "rev-vdW-DF2": -0.35, "optB88-vdW": -0.58, "HSE06-D3(BJ)": -0.58, "spread": "0.23 eV (45%)"}, "vibrations": "estimated", "desorption": {"log10_rate_constant_per_second": {"r²SCAN+rVV10": [12.8, "at once", "at once"], "rev-vdW-DF2": ["at once", "at once", "at once"], "optB88-vdW": [12.2, "at once", "at once"], "HSE06-D3(BJ)": [12.2, "at once", "at once"]}}}, "fastest_reaction_by_r²SCAN+rVV10_at_400_C": {"doubts": ["Some of these results are doubtful; see the notes after them."], "sort": "exchange of its Cl with the face's O–H", "lengths_at_its_top_Å": {"O–H, parting": 1.41, "H–Cl, forming": 1.42, "Mo–O, forming": 1.82}, "barrier_eV": {"r²SCAN+rVV10": 0.57, "rev-vdW-DF2": 0.69, "optB88-vdW": 0.66, "HSE06-D3(BJ)": 0.83, "spread": "0.26 eV (46%)"}, "top_eV": {"r²SCAN+rVV10": 0.05, "rev-vdW-DF2": 0.34, "optB88-vdW": 0.08, "HSE06-D3(BJ)": 0.24, "spread": "0.29 eV"}, "reaction_energy_with_the_by_product_in_the_gas_eV": {"r²SCAN+rVV10": 0.06, "rev-vdW-DF2": 0.25, "optB88-vdW": 0.05, "HSE06-D3(BJ)": 0.14, "spread": "0.20 eV"}, "vibrations": "calculated and from the clean face and estimated", "log10_prefactor_per_second_at_400_C": 10.7, "notes_on_the_results": {"doubts": ["Its saddle wasn't followed down to the reactants and the products.", "In the learned potential its products didn't keep the equation's bonds while they lay together on the surface, so only their energy apart is given.", "Other bonds changed too, or an inhibitor was pushed up, and the energies include that."]}}, "log10_rate_of_the_fastest_reaction_per_site_per_second": {"r²SCAN+rVV10": [-2.1, -2.1, -2.0], "rev-vdW-DF2": [-4.9, -4.2, -3.8], "optB88-vdW": [-2.4, -2.3, -2.2], "HSE06-D3(BJ)": [-4.0, -3.5, -3.2], "spread": [2.8, 2.1, 1.8]}, "other_reactions": [{"doubts": ["Some of these results are doubtful; see the notes after them."], "notes_on_the_results": {"doubts": ["At 400 °C its product mostly falls back.", "Its saddle wasn't followed down to the reactants and the products."]}}, {"doubts": ["Some of these results are doubtful; see the notes after them."], "r²SCAN+rVV10": {"top_eV": 0.21, "reaction_energy_with_the_by_product_in_the_gas_eV": -0.16}, "notes_on_the_results": {"doubts": ["Its saddle wasn't followed down to the reactants and the products.", "Its saddle is so flat that the precursor's and the reacting atoms' vibrations show no unstable mode, so it may be only a shoulder.", "Other bonds changed too, or an inhibitor was pushed up, and the energies include that."]}}], "notes_on_the_results": {"doubts": ["D3's coefficients for Mo switch near these structures, by a step of about 0.15 eV for each such atom, so HSE06-D3(BJ)'s values are less sure."]}}}, "precursor_on_a_layer_with_one_molecule_missing": {"hydroxylated Si": "It wasn't calculated, since this layer isn't shown to stay at any of these temperatures, by any of the methods.", "HfO₂": {"note": "These take the layer as given, though r²SCAN+rVV10 doesn't show it to stay at 250 or 400 or 550 °C.", "cell": "1.19 nm², with 149 atoms in the slab and its layer, 1×1 k-points and a cutoff of 540 eV", "doubts": ["Some of these results are doubtful; see the notes after them."], "not_searched": ["The clean face's reaction O–H* + MoO₂Cl₂ → O–MoOCl₂(OH)* wasn't searched here.", "The products of scission of its Mo–Cl bond were only the bound precursor, with a bridging ligand."], "whole_molecule": {"held_by": "bonding of its Mo to the face's O, bonding of its O to the face's Hf and bonding of its Cl to the face's Hf", "shortest_distances_Å": {"its Mo to the face's O": 2.04, "its O to the face's Hf": 2.38}, "height_of_its_Mo_above_the_undisturbed_layer's_highest_heavy_atom_Å": -4.0, "bader_charge_of_the_bound_molecule_e": -0.22, "binding_energy_eV": {"r²SCAN+rVV10": -1.29, "rev-vdW-DF2": -0.87, "optB88-vdW": -1.14, "HSE06-D3(BJ)": -1.29, "spread": "0.42 eV (33%)"}, "vibrations": "estimated", "desorption": {"log10_prefactor_per_second_at_400_C": 18.3, "log10_rate_constant_per_second": {"r²SCAN+rVV10": [6.0, 8.7, 10.5], "rev-vdW-DF2": [10.0, 11.9, 13.0], "optB88-vdW": [7.4, 9.8, 11.4], "HSE06-D3(BJ)": [6.0, 8.8, 10.5], "spread": [4.0, 3.2, 2.5]}}}, "fastest_reaction_by_r²SCAN+rVV10_at_400_C": {"doubts": ["Some of these results are doubtful; see the notes after them."], "sort": "exchange of its Cl with the face's O–H", "lengths_at_its_top_Å": {"O–H, parting": 1.4, "H–Cl, forming": 1.44, "Mo–O, forming": 1.89}, "barrier_eV": {"r²SCAN+rVV10": 1.26, "rev-vdW-DF2": 1.03, "optB88-vdW": 1.05, "HSE06-D3(BJ)": 1.28, "spread": "0.25 eV (20%)"}, "top_eV": {"r²SCAN+rVV10": -0.03, "rev-vdW-DF2": 0.16, "optB88-vdW": -0.09, "HSE06-D3(BJ)": -0.01, "spread": "0.25 eV"}, "reaction_energy_with_the_by_product_in_the_gas_eV": {"r²SCAN+rVV10": -0.41, "rev-vdW-DF2": -0.22, "optB88-vdW": -0.4, "HSE06-D3(BJ)": -0.64, "spread": "0.42 eV (102%)"}, "vibrations": "calculated and from the clean face and estimated", "log10_prefactor_per_second_at_400_C": 13.2, "notes_on_the_results": {"doubts": ["Its own way in had a hump, which isn't counted, since in the learned potential another pose gets to the face more easily. No path between the two was searched.", "In DFT its products didn't keep the equation's bonds while they lay together on the surface, so only their energy apart is given.", "Other bonds changed too, or an inhibitor was pushed up, and the energies include that."]}}, "log10_rate_of_the_fastest_reaction_per_site_per_second": {"r²SCAN+rVV10": [-0.7, -0.8, -0.9], "rev-vdW-DF2": [-2.5, -2.2, -2.0], "optB88-vdW": [-0.1, -0.3, -0.5], "HSE06-D3(BJ)": [-0.9, -1.0, -1.0], "spread": [2.4, 1.5]}, "notes_on_the_results": {"doubts": ["Other bonds changed too, or an inhibitor was pushed up, and the energies include that.", "D3's coefficients for Mo switch near these structures, by a step of about 0.14 eV for each such atom, so HSE06-D3(BJ)'s values are less sure."]}}}, "comparison": {"about": "These are calculated steps on ideal slabs, and no forecast of whether or where a film grows, even where the methods agree. A rule that we built on such steps called 22 of 50 published cases of selective deposition rightly (44%), where always saying “no selectivity” gets 25. What follows comes from the same states as the rates above. The precursor's uptake is how often an empty site gains it for at least a second. Where the bound molecule stays that long, every collision is assumed to count, less any that a calculated saddle before that state turns back. Otherwise it's the collisions times the chance of its likeliest reaction that leaves its central atom there. It has a range where a product can fall back or carry that atom off, or where the whole molecule, if it ignored its neighbours, would fill most sites but leaves within a second, as the further step that uses that state up takes a second or no time. Where r²SCAN+rVV10 has a by-product leave within that second, its calculated exit is the further step, and gives no range. By our own criterion the inhibitor stays where a lone molecule takes the layer's form within 100 s at 100 Pa, and then can't return to the gas within a second. A form that loses an H to a metal, or an acidic one to a bare metallic nitride's N or a metal's adsorbed O (whose hop to the metal is assumed), stays instead unless it's over 0.2 eV uphill in free energy, with that H adsorbed or gone as H₂ at 0.1 Pa, and always where we lack the H's energy. The layer is then taken to be complete, unless heat removes one of its molecules, or takes one over the top of a scission on a metal (other than a β hydrogen's), within a second, which may only thin it, and the precursor then has no rate. Nor has it where a form that wouldn't last crosses such a top, or loses one of two fragments other than H, sooner than it returns to the gas. Otherwise, where no form stays the surface is taken to be clean, though a few molecules may still break there, and where only another form does, whose layer wasn't calculated, the precursor has no rate. A layer is full by our own cut-off on what a further molecule gains, and a missing molecule's site is as it was before the inhibitor came. Further bonds, cross-links and reactions of a molecule's leftover ligands are left out, and only a few sorts of loss were searched. A form that has given off a by-product is assumed not to return, though on a hydroxylated oxide it might, by taking a neighbouring OH's proton.", "the_inhibitor's_fate": {"hydroxylated Si": {"r²SCAN+rVV10": ["reacts too slowly to stay", "doesn't stay", "doesn't stay"], "rev-vdW-DF2": ["doesn't stay", "doesn't stay", "doesn't stay"], "optB88-vdW": ["reacts too slowly to stay", "doesn't stay", "doesn't stay"], "HSE06-D3(BJ)": ["doesn't stay", "doesn't stay", "doesn't stay"], "ωB97M-V": ["reacts too slowly to stay", "doesn't stay", "doesn't stay"]}, "HfO₂": {"r²SCAN+rVV10": ["thins or decomposes", "thins or decomposes", "thins or decomposes"], "rev-vdW-DF2": ["thins or decomposes", "thins or decomposes", "thins or decomposes"], "optB88-vdW": ["thins or decomposes", "thins or decomposes", "thins or decomposes"], "HSE06-D3(BJ)": ["thins or decomposes", "thins or decomposes", "thins or decomposes"], "ωB97M-V": ["thins or decomposes", "thins or decomposes", "thins or decomposes"]}}, "log10_of_the_precursor's_uptake_on_hydroxylated Si_over_that_on_HfO₂": {"without the inhibitor": {"r²SCAN+rVV10": [-2.6, -3.2, -3.5], "rev-vdW-DF2": [-3.7, -4.0, -4.0], "optB88-vdW": [-2.5, -3.1, -3.3], "HSE06-D3(BJ)": [-2.2, -2.8, -3.2], "spread": [1.5, 1.2, 0.8]}}, "at_400_C": {"the inhibitor": "By r²SCAN+rVV10, on hydroxylated Si the inhibitor doesn't stay, and on HfO₂ it thins or decomposes. On HfO₂ heat removes a better-held molecule of the layer in very roughly 10^-8 s (C₆H₆N* + H* → aniline, +1.1 eV). What that leaves can differ from the calculated gap.", "without the inhibitor": "By r²SCAN+rVV10, on hydroxylated Si the precursor is taken up by reacting (O–H* + MoO₂Cl₂ → O–MoO₂Cl* + HCl), at about 10^1 s⁻¹. On HfO₂ the precursor is taken up by reacting (O–H* + MoO₂Cl₂ → O–MoO₂Cl* + HCl), at very roughly 10^4 s⁻¹. On HfO₂ the top is approximate, so the rate is rough. Its calculated uptake is at least tenfold faster on HfO₂ by all 4 methods. It's over 1 s⁻¹ on both by all 4 methods."}}}